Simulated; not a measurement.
{"formula": "SrCaZnBi2", "space_group": "Cmc2_1", "property": "spin–orbit splittings at the band edges", "method": {"name": "r²SCAN with spin–orbit coupling", "program": "dft", "known_error": "In our tests on 11 semiconductors with no atom heavier than tellurium, r²SCAN's split-off energies were typically 5% under the measured ones (in Carrier and Wei, arXiv:cond-mat/0403409), while its gaps are usually too narrow, and its spin splittings have had only one test against measurement (Sakano et al., arXiv:1205.3005)."}, "notes": ["The bands, and so the gap, were made self-consistent with spin–orbit coupling, with no atom moved.", "The remaining notes are on the crystal's structure and ground state.", "Without spin–orbit coupling, the gap in r²SCAN+rVV10 of a compound of Pb, Bi or Po can be far wider than the real one, as it is in PbTe and Bi₂Te₃.", "With spin–orbit coupling a gap in r²SCAN+rVV10 is usually too narrow, so it needn't be nearer the real one than the gap without."], "structure": {"cell": {"a": 4.693, "b": 17.901, "c": 7.327}, "sites": [["Sr", "4a", 0, 0.2024, 0], ["Ca", "4a", 0, 0.0142, 0.2841], ["Zn", "4a", 0, 0.4105, 0.124], ["Bi", "4a", 0, 0.1637, 0.5214], ["Bi", "4a", 0, 0.4341, 0.5093]], "relaxed_in": "r²SCAN+rVV10", "starting_structure": "a calculated one, made by putting other elements into a structure from the Materials Project or the Crystallography Open Database and relaxing it with the learned potential PET-OMat"}, "values": {"r²SCAN_gap_without_the_coupling_eV": 0.29, "r²SCAN_gap_with_the_coupling_eV": 0.0}, "ground_state": {"method": "r²SCAN+rVV10", "program": "dft", "energy_above_hull_meV_per_atom": 0, "magnetic_order": "none"}, "notes_on_the_results": {"notes": ["With the coupling any gap is under 0.05 eV in this functional, so there are no band edges to tell of."]}, "run_times": {"this_property": ["r²SCAN single point, 2 runs (10 atoms): 12 s (36 k-points) and 30 s (160 k-points) on 4 vCPUs (AMD EPYC).", "r²SCAN single point with band energies (10 atoms, 120 k-points, bands at 102 k-points): 23 s on 16 vCPUs (AMD EPYC).", "r²SCAN single point with band energies, 3 runs (10 atoms, 120 k-points): from 23 s (bands at 22 k-points) to 34 s (bands at 14 k-points) on 4 vCPUs (AMD EPYC), summing to 80 s.", "r²SCAN+SOC single point with band energies (10 atoms, 48 k-points, with a search for the band edges over many further k-points): 73 s on 16 vCPUs (AMD EPYC).", "Together these used 34 vCPU-minutes."]}}